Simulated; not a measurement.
{"formula": "C10H12BrNO2", "space_group": "P2_1", "property": "band gap", "method": {"name": "HSE06, without phonons or spin–orbit coupling, but for the values that name the coupling", "program": "dft", "known_error": "In our tests on crystals of molecules or rare-gas atoms, HSE06's gap was 2 to 4.6 eV narrower than our G₀W₀'s and 3.8 narrower than one measured band gap, though 0.3 above one edge of absorption."}, "notes": ["Coordinates of k are in the reciprocal axes of the conventional cell."], "values": {"band_gap_eV": 4.68, "gap_type": "direct", "valence_top_at": "zone-boundary point k = (0.5, 0, 0)", "conduction_bottom_at": "zone-boundary point k = (0.5, 0, 0)", "least_direct_gap_eV": 4.68, "band_gap_with_spin_orbit_eV": 4.68}, "structure": {"cell": {"a": 4.716, "b": 9.197, "c": 11.538, "beta": 96.3}, "sites": [["C", "2a", 0.0117, -0.0102, 0.48], ["C", "2a", 0.0731, 0.0809, 0.3899], ["C", "2a", 0.1707, 0, 0.5881], ["C", "2a", 0.1598, 0.7164, 0.1317], ["C", "2a", 0.292, 0.1815, 0.4065], ["C", "2a", 0.2829, 0.729, 0.2577], ["C", "2a", 0.3347, 0.3257, 0.0863], ["C", "2a", 0.3903, 0.1023, 0.6065], ["C", "2a", 0.4513, 0.1924, 0.5151], ["C", "2a", 0.4511, 0.8413, 1.0002], ["H", "2a", 0.0182, 0.8091, 0.1136], ["H", "2a", 0.0338, 0.617, 0.1181], ["H", "2a", 0.1608, 0.4122, 0.5337], ["H", "2a", 0.1238, 0.9304, 0.6596], ["H", "2a", 0.1084, 0.7288, 0.3131], ["H", "2a", 0.1452, 0.3897, 0.0569], ["H", "2a", 0.2726, 0.2133, 0.0991], ["H", "2a", 0.3404, 0.2519, 0.3361], ["H", "2a", 0.4055, 0.8298, 0.2726], ["H", "2a", 0.3786, 0.7716, 0.4732], ["H", "2a", 0.4271, 0.3729, 0.1687], ["H", "2a", 0.4678, 0.6228, 0.0298], ["O", "2a", 0.3517, 0.9623, 0.0222], ["O", "2a", 0.4668, 0.6069, 0.2851], ["N", "2a", 0.3727, 0.7184, 0.0503], ["Br", "2a", 0.1527, 0.5679, 0.7568]], "relaxed_in": "r²SCAN+rVV10", "starting_structure": "a measured one from the Crystallography Open Database"}, "ground_state": {"method": "r²SCAN+rVV10", "program": "dft", "energy_above_hull_meV_per_atom": 217, "band_gap_eV": 3.86, "magnetic_order": "none"}, "notes_on_the_results": {"notes": ["The valence bands are as high at the zone-boundary point k = (0.5, 0, −0.5), to within 0.01 eV.", "Spin–orbit coupling doesn't change the gap in r²SCAN on this structure, and so is taken not to change HSE06's.", "The remaining notes are on the crystal's structure and ground state.", "Its volume ends 8% smaller than in the measured structure from which it began. The calculation leaves out thermal and zero-point expansion."]}, "run_times": {"this_property": ["HSE06 single point with band energies (52 atoms, 12 k-points, bands at 7 k-points): 32 s on 16 vCPUs (AMD EPYC).", "r²SCAN single point, 2 runs (52 atoms): 9 s (20 k-points) and 15 s (84 k-points) on 16 vCPUs.", "r²SCAN single point with band energies, 2 runs (52 atoms, 20 k-points): 16 s (bands at 39 k-points) and 20 s (bands at 63 k-points) on 16 vCPUs (AMD EPYC).", "r²SCAN+SOC single point with band energies (52 atoms, 20 k-points, with a search for the band edges over many further k-points): 1.8 min on 16 vCPUs (AMD EPYC).", "Together these used 53 vCPU-minutes.", "Of these, the runs added for a study of the band edges with spin–orbit coupling (methods run: r²SCAN, r²SCAN+SOC) used 45 vCPU-minutes.", "A calculation may also rest on runs that weren't added for it."]}}